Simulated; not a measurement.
{"formula": "NiSc2TiO6", "space_group": "R3", "property": "relaxed structure and formation energy", "method": {"name": "r²SCAN+U (U = 2.4 eV on Ni and 1.4 eV on Ti)", "program": "dft", "known_error": "On oxides and halides with a U in our tests, it missed measured formation enthalpies by 0.03 eV per atom and volumes by 1% on average. Its competing phases and elements may have used any of our builds. Put on one zero, their energies agreed within 0.13 meV per atom in nine of ten, but about one magnetic run in fifty ended in another state."}, "notes": ["A learned potential took the relaxation's first steps, and DFT finished it. No distortion of lower symmetry was looked for, except any that an order of spins or orbitals brings, so the crystal may be unstable against one.", "The hull is built from a list of measured and predicted phases of these elements, in the same method. Most of those were relaxed by a learned potential and then loosely by DFT, which in a few left the potential's cell as it was.", "The energies of the metals with a U, and of O₂, F₂ and Cl₂, each have a shift that is fitted to measured formation enthalpies.", "A label such as Sc1 counts that element's sites, in the structure's order.", "Our list of phases has no other structure of this formula, so none was compared.", "Its gap is called direct or indirect in the zone of the magnetic cell, which is twice as large as the crystal's primitive cell and folds its bands.", "In our tests on oxides of divalent Mn or Ni, the gap in r²SCAN with a U was mostly too narrow, by up to 1.8 eV.", "r²SCAN+U can choose the wrong magnetic order, or give one to a crystal that really has none."], "values": {"formation_energy_eV_per_atom": -3.19, "energy_above_hull_meV_per_atom": 24, "band_gap_eV": 3.55, "gap_is_direct": false, "least_direct_gap_eV": 3.59, "density_g_per_cm3": 4.47, "volume_Å3_per_atom": 10.86, "magnetic_order": "antiferromagnetic", "kind_of_order_is_decided_in_this_method": true, "net_moment_μB_per_formula_unit": 0.0, "dimensions_of_bonding": 3, "is_polar": true, "nearest_neighbours_Å": {"Ti–O": 1.9, "Sc–O": 2.03, "Ni–O": 2.04}, "neighbours": {"Ni": "6 O (3 at 2.04 and 3 at 2.16 Å) [NiO₆ octahedron, angles 81 to 100°]", "Sc1": "6 O (3 at 2.03 and 3 at 2.20 Å) [ScO₆ octahedron, angles 79 to 107°]", "Sc2": "6 O (3 at 2.10 and 3 at 2.14 Å) [ScO₆ octahedron, angles 76 to 104°]", "Ti": "6 O (3 at 1.90 and 3 at 2.06 Å) [TiO₆ octahedron, angles 79 to 100°]", "O1": "1 Ti at 1.90 Å, 2 Sc at 2.10 and 2.20 Å and 1 Ni at 2.16 Å", "O2": "2 Sc at 2.03 and 2.14 Å, 1 Ni at 2.04 Å and 1 Ti at 2.06 Å"}, "shortest_distances_of_other_pairs_Å": {"Sc–Ti": 2.9, "Ni–Sc": 2.93, "Sc–Sc": 3.76, "Ni–Ti": 3.79}, "lowest_mixture_of_other_formulas": [{"formula": "Sc2O3", "space_group": "Ia-3", "share_of_atoms": 0.5, "formation_energy_eV_per_atom": -3.946, "structure_is_from": "the Materials Project"}, {"formula": "NiTiO3", "space_group": "R-3", "share_of_atoms": 0.5, "formation_energy_eV_per_atom": -2.482, "structure_is_from": "the Materials Project"}], "energy_above_that_mixture_meV_per_atom": 24}, "structure": {"cell": {"a": 5.196, "c": 13.939}, "sites": [["Ni", "3a", 0, 0, 0], ["Sc", "3a", 0, 0, 0.2104], ["Sc", "3a", 0, 0, 0.7069], ["Ti", "3a", 0, 0, 0.4992], ["O", "9b", 0.0084, 0.371, 0.7697], ["O", "9b", 0.0099, 0.7124, 0.599]], "relaxed_in": "r²SCAN+U (U = 2.4 eV on Ni and 1.4 eV on Ti)", "before_relaxation": {"source": "a calculated one from the Alexandria database", "space_group": "R3", "cell": {"a": 5.234, "c": 14.073}, "sites": [["Ni", "3a", 0, 0, 0], ["Sc", "3a", 0, 0, 0.2112], ["Sc", "3a", 0, 0, 0.7065], ["Ti", "3a", 0, 0, 0.499], ["O", "9b", 0.0075, 0.3702, 0.7704], ["O", "9b", 0.0087, 0.7114, 0.5999]]}}, "notes_on_the_results": {"notes": ["The lowest orders that were compared lie within 1 meV per magnetic atom of each other, so in this method the crystal would order only below about 10 K, if at all, unless other pairs of spins couple more strongly.", "Through its 6 O, Ni shares a face with 1 Sc, edges with 3 Sc, and corners with 3 Sc and 6 Ti. Through its 6 O, Sc1 shares a face with 1 Ni, edges with 3 Ti, and corners with 3 Ni and 6 Sc (Sc–O–Sc 125 to 129°). Through its 6 O, Sc2 shares a face with 1 Ti, edges with 3 Ni, and corners with 6 Sc (Sc–O–Sc 125 to 129°) and 3 Ti. Through its 6 O, Ti shares a face with 1 Sc, edges with 3 Sc, and corners with 6 Ni and 3 Sc.", "The formation energy is relative to Ni's fitted energy, hcp Sc (ferromagnetic in r²SCAN, unlike the real metal; the moments lower that metal by about 40 meV per Sc atom), Ti's fitted energy and O₂'s fitted energy.", "Occupations of the d shells' natural orbitals, out of 1 for each spin, with U = 2.4 eV on Ni and 1.4 eV on Ti: Ni, majority 1.00 × 2, 0.99 × 3 and minority 0.99 × 3, 0.14 × 2; Ti, 0.29 × 2, 0.18, 0.16 × 2 in both spins."]}, "run_times": {"relaxation_and_ground_state": ["The learned potential PET-OMat, first guess at the structure, which DFT may not use (10 atoms): 7 s on 4 vCPUs (Intel Xeon).", "r²SCAN+U single point, 7 runs: from 7 s (10 atoms, 98 k-points, light settings) to 31 s (10 atoms, 7×7×7 k-mesh, spin-polarised) on 4 vCPUs (AMD EPYC), summing to 96 s.", "r²SCAN+U single point, 4 runs (spin-polarised): from 14 s (10 atoms, 392 k-points) to 16 s (20 atoms, 196 k-points) on 16 vCPUs (AMD EPYC), summing to 61 s.", "r²SCAN+U relaxation (10 atoms, 98 k-points, spin-polarised, 6 steps): 11 s on 16 vCPUs (AMD EPYC).", "r²SCAN+U single point with band energies, 3 runs (20 atoms, 196 k-points, spin-polarised): from 17 s (bands at 48 k-points) to 24 s (bands at 52 k-points) on 16 vCPUs (AMD EPYC), summing to 59 s.", "Together these used 42 vCPU-minutes."]}}